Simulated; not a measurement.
{"formula": "C10H10N2O8S2Zn", "space_group": "P-1", "property": "relaxed structure and formation energy", "method": {"name": "r²SCAN+rVV10", "program": "dft", "known_error": "On molecular and organic crystals with hydrogen in our tests, none with a Hubbard U, it put 14 formation energies 0.1 eV per atom below their measured enthalpies, and made volumes 5% too small, on average. Its competing phases and elements may have used any of our builds. Put on one zero, their energies agreed within 0.13 meV per atom in nine of ten, but about one magnetic run in fifty ended in another state."}, "notes": ["The hull is built from a list of measured and predicted phases of these elements, in the same method. Most of those were relaxed by a learned potential and then loosely by DFT, which in a few left the potential's cell as it was.", "The formation energy leaves out zero-point energy, which matters with so much hydrogen, and in our tests those of compounds rich in N–H bonds lay 0.06 to 0.19 eV per atom below their measured enthalpies.", "An organic compound can lie far above the hull and still keep, since its bonds change only over high barriers.", "The groups are judged by their atoms' distances, and leave out bonds to metals.", "A label such as N1 counts that element's sites, in the structure's order.", "The formation energy is relative to N₂ molecules, H₂ molecules, hcp Zn, graphite, O₂ molecules and orthorhombic S₈.", "Our list of phases has no other structure of this formula, so none was compared.", "The gap in r²SCAN+rVV10 is typically 20 to 30% too narrow, by our tests."], "structure": {"cell": {"a": 8.343, "b": 8.726, "c": 10.064, "alpha": 77.25, "beta": 67.26, "gamma": 87.24}, "sites": [["N", "2i", 0.0019, 0.2057, 0.1809], ["N", "2i", 0.2693, 0.4369, 0.2064], ["H", "2i", 0.0471, 0.6809, 0.8219], ["H", "2i", 0.0505, 0.1336, 0.5789], ["H", "2i", 0.1214, 0.6859, 0.4274], ["H", "2i", 0.1445, 0.8595, 0.5952], ["H", "2i", 0.1411, 0.2606, 0.9561], ["H", "2i", 0.2124, 0.4116, 0.4291], ["H", "2i", 0.2531, 0.752, 0.958], ["H", "2i", 0.2554, 0.9913, 0.9515], ["H", "2i", 0.3157, 0.3227, 0.208], ["H", "2i", 0.3366, 0.4753, 0.9801], ["Zn", "2i", 0.4831, 0.2405, 0.5397], ["C", "2i", -0.003, 0.0504, 0.6836], ["C", "2i", 0.0523, 0.899, 0.6897], ["C", "2i", 0.1088, 0.1678, 0.0547], ["C", "2i", 0.1155, 0.9052, 0.188], ["C", "2i", 0.1606, 0.6438, 0.3267], ["C", "2i", 0.1687, 0.018, 0.0551], ["C", "2i", 0.1722, 0.7424, 0.1931], ["C", "2i", 0.211, 0.4912, 0.3305], ["C", "2i", 0.2377, 0.6819, 0.0656], ["C", "2i", 0.2852, 0.5278, 0.0757], ["O", "2i", 0.1211, 0.5033, 0.8223], ["O", "2i", 0.2757, 0.3359, 0.6584], ["O", "2i", 0.3105, 0.6195, 0.5719], ["O", "2i", 0.3559, 0.9059, 0.7371], ["O", "2i", 0.3654, 0.1608, 0.4335], ["O", "2i", 0.3973, 0.1502, 0.1879], ["O", "2i", 0.3959, 0.9099, 0.3612], ["O", "2i", 0.4356, 0.4868, 0.7467], ["S", "2i", 0.2885, 0.4873, 0.703], ["S", "2i", 0.456, 0.0806, 0.3072]], "relaxed_in": "r²SCAN+rVV10", "before_relaxation": {"source": "a measured one from the Crystallography Open Database", "space_group": "P-1", "cell": {"a": 8.533, "b": 8.835, "c": 10.245, "alpha": 76.56, "beta": 66.59, "gamma": 85.83}, "sites": [["N", "2i", 0.0029, 0.2066, 0.1764], ["N", "2i", 0.2727, 0.441, 0.2077], ["H", "2i", 0.0324, 0.6983, 0.8269], ["H", "2i", 0.0422, 0.1226, 0.6001], ["H", "2i", 0.1261, 0.6887, 0.4094], ["H", "2i", 0.1351, 0.8668, 0.6132], ["H", "2i", 0.1523, 0.2455, 0.9666], ["H", "2i", 0.2131, 0.4319, 0.4174], ["H", "2i", 0.2478, 0.7463, 0.977], ["H", "2i", 0.2536, 0.9943, 0.9687], ["H", "2i", 0.3019, 0.3441, 0.2128], ["H", "2i", 0.3249, 0.4861, 0.9964], ["Zn", "2i", 0.4843, 0.2408, 0.5382], ["C", "2i", 0.0006, 0.0489, 0.6892], ["C", "2i", 0.056, 0.8967, 0.6971], ["C", "2i", 0.1145, 0.1692, 0.0542], ["C", "2i", 0.1171, 0.9085, 0.1858], ["C", "2i", 0.1663, 0.6494, 0.3243], ["C", "2i", 0.1748, 0.0202, 0.0549], ["C", "2i", 0.175, 0.7446, 0.1926], ["C", "2i", 0.2173, 0.4966, 0.3291], ["C", "2i", 0.2376, 0.6834, 0.0678], ["C", "2i", 0.2845, 0.529, 0.0795], ["O", "2i", 0.1219, 0.5043, 0.8168], ["O", "2i", 0.2829, 0.3414, 0.6552], ["O", "2i", 0.3156, 0.6203, 0.5749], ["O", "2i", 0.3615, 0.908, 0.7393], ["O", "2i", 0.3705, 0.1627, 0.4348], ["O", "2i", 0.3898, 0.1507, 0.1983], ["O", "2i", 0.3959, 0.9147, 0.368], ["O", "2i", 0.4276, 0.4833, 0.7512], ["S", "2i", 0.2896, 0.4879, 0.7028], ["S", "2i", 0.4537, 0.0812, 0.3116]]}}, "values": {"formation_energy_eV_per_atom": -0.577, "energy_above_hull_meV_per_atom": 193, "cohesive_energy_eV_per_atom": 4.84, "band_gap_eV": 2.78, "gap_is_direct": true, "least_direct_gap_eV": 2.78, "density_g_per_cm3": 2.1, "volume_Å3_per_atom": 9.98, "magnetic_order": "none", "covalent_groups_of_non_metals_per_formula_unit": {"C10H10N2": 1, "SO4": 2}, "dimensions_of_bonding": 1, "is_polar": false, "nearest_neighbours_Å": {"N–H": 1.05, "H–C": 1.08, "C–C": 1.37, "O–S": 1.45, "Zn–O": 1.95}, "neighbours": {"N1 and N2": "1 H at 1.05 Å and 2 C at 1.34 Å (C–N–C 122°)", "H1 and H9": "1 N at 1.05 Å, facing 1 O at 1.64 Å (N–H···O 173 to 178°)", "H2, H3, H4, H5, H6, H7, H8 and H10": "1 C at 1.08 Å", "Zn": "4 O (3 at 1.95 and 1 at 1.96 Å) [ZnO₄ tetrahedron, angles 93 to 119°]", "C1, C5, C6 and C9": "1 H at 1.08 Å and 2 C at 1.37 to 1.40 Å (C–C–C 119 to 120°)", "C2, C3, C8 and C10": "1 H at 1.08 Å, 1 N at 1.34 Å and 1 C at 1.37 to 1.38 Å (N–C–C 120°)", "C4 and C7": "3 C at 1.40 to 1.47 Å", "O1, O4, O6 and O8": "1 S at 1.45 to 1.47 Å", "O2, O3, O5 and O7": "1 S at 1.51 Å and 1 Zn at 1.95 to 1.96 Å (S–O–Zn 120 to 126°)", "S1 and S2": "4 O at 1.45 to 1.51 Å"}, "lowest_mixture_of_other_formulas": [{"formula": "NH4HCO3", "space_group": "Pccn", "share_of_atoms": 0.606, "formation_energy_eV_per_atom": -0.965, "structure_is_from": "the Materials Project"}, {"formula": "C", "share_of_atoms": 0.212}, {"formula": "CO2", "space_group": "Pa-3", "share_of_atoms": 0.091, "formation_energy_eV_per_atom": -1.384, "structure_is_from": "the Materials Project"}, {"formula": "ZnS", "space_group": "F-43m", "share_of_atoms": 0.061, "formation_energy_eV_per_atom": -0.973, "structure_is_from": "the Materials Project"}, {"formula": "S", "share_of_atoms": 0.03}], "energy_above_that_mixture_meV_per_atom": 193}, "measured": ["Measured at 223 K: a = 8.533 Å, b = 8.835 Å, c = 10.245 Å, α = 76.56°, β = 66.59° and γ = 85.83° (Ogiwara et al., Chemistry of Materials, 2016; COD 4003240). The relaxed volume is 4.5% smaller. In the measured cell, the relaxed fractional coordinates put every atom but H within 0.11 Å of its measured place, and every H within 0.22 Å. A measured place of H is often rough, above all where it was found with X-rays, which hardly see H and put it too near the atom that it is bonded to."], "notes_on_the_results": {"notes": ["DFT reaches this structure both by itself and after a learned potential has taken the relaxation's first steps. No distortion of lower symmetry was looked for, except any that an order of spins or orbitals brings, so the crystal may be unstable against one.", "Through its 4 O, Zn shares corners with 4 S. Through its 4 O, each S shares corners with 2 Zn. That count leaves out N and C.", "The strongest bonds, judged by their lengths, form chains and separate C₁₀H₁₀N₂ groups, and the shortest contact between those is H–O at 1.64 Å. Between atoms other than H it is N–O at 2.69 Å.", "No moments survive from a start with parallel spins.", "The band gap is direct, at the zone-boundary point k = (0.5, −0.5, 0). The valence bands are as high at a point near k = (0.52, 0.39, 0.14), to within 0.01 eV. The conduction bands are as low at a point near k = (0.51, −0.44, 0.17), to within 0.01 eV. Here k is in the reciprocal axes of the conventional cell."]}, "run_times": {"relaxation_and_ground_state": ["The learned potential PET-MAD, first guess at the structure, which DFT may not use (66 atoms): 2.4 min on 4 vCPUs (AMD EPYC).", "r²SCAN+rVV10 single point, 2 runs (66 atoms, 18 k-points, spin-polarised): 20 to 26 s each on 16 vCPUs (AMD EPYC).", "r²SCAN+rVV10 relaxation, 4 runs (66 atoms): from 20 s (12 k-points, 6 steps) to 37 s (72 k-points, 2 steps) on 16 vCPUs (AMD EPYC), summing to 2.0 min.", "r²SCAN+rVV10 single point with band energies, 3 runs (66 atoms, 18 k-points): from 21 s (bands at 30 k-points) to 39 s (bands at 70 k-points) on 16 vCPUs (AMD EPYC), summing to 91 s.", "Together these used 78 vCPU-minutes."]}}